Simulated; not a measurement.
{"formula": "TiTaB4", "space_group": "P6/mmm", "property": "relaxed structure and formation energy", "method": {"name": "r²SCAN", "program": "dft", "known_error": "On alloys and other crystals with few anions or none in our tests, it missed measured formation enthalpies by 0.05 eV per atom and volumes by 1.5% on average. Its competing phases and elements may have used any of our builds. Put on one zero, their energies agreed within 0.13 meV per atom in nine of ten, but about one magnetic run in fifty ended in another state."}, "notes": ["A learned potential took the relaxation's first steps, and DFT finished it. No distortion of lower symmetry was looked for, except any that an order of spins or orbitals brings, so the crystal may be unstable against one.", "The values with spin–orbit coupling rest on a further run, with no atom moved. All the others leave it out.", "The hull is built from a list of measured and predicted phases of these elements, in the same method. Most of those were relaxed by a learned potential and then loosely by DFT, which in a few left the potential's cell as it was.", "In our tests the cohesive energies of 22 transition metals missed by 0.4 eV per atom on average, and a compound carries its elements' errors in proportion.", "The states at the Fermi level are averaged over about 0.1 eV.", "The formation energy is relative to ω-Ti (lower in r²SCAN than its usual form), bcc Ta and α-rhombohedral B.", "The relaxed crystal is itself among the listed phases, one from the Materials Project."], "structure": {"cell": {"a": 3.06, "c": 6.511}, "sites": [["Ti", "1a", 0, 0, 0], ["Ta", "1b", 0, 0, 0.5], ["B", "4h", "1/3", "2/3", 0.2432]], "relaxed_in": "r²SCAN", "before_relaxation": {"source": "a calculated one from the Materials Project", "space_group": "P6/mmm", "cell": {"a": 3.063, "c": 6.524}, "sites": [["Ti", "1a", 0, 0, 0], ["Ta", "1b", 0, 0, 0.5], ["B", "4h", "1/3", "2/3", 0.2431]]}}, "values": {"formation_energy_eV_per_atom": -0.931, "energy_above_hull_meV_per_atom": 11, "cohesive_energy_eV_per_atom": 7.16, "band_gap_eV": 0.0, "states_at_fermi_level_per_eV_per_atom": 0.22, "unenhanced_sommerfeld_coefficient_mJ_per_K2_per_mol_of_atoms": 0.53, "density_g_per_cm3": 8.56, "volume_Å3_per_atom": 8.8, "magnetic_order": "none", "formation_energy_with_spin_orbit_eV_per_atom": -0.928, "band_gap_with_spin_orbit_eV": 0.0, "states_at_fermi_level_with_spin_orbit_per_eV_per_atom": 0.23, "dimensions_of_bonding": 3, "is_polar": false, "nearest_neighbours_Å": {"B–B": 1.77, "Ti–B": 2.37, "Ta–B": 2.43}, "neighbours": {"Ti": "12 B at 2.37 Å, 6 Ti at 3.06 Å and 2 Ta at 3.26 Å", "Ta": "12 B at 2.43 Å, 6 Ta at 3.06 Å and 2 Ti at 3.26 Å", "B": "3 B at 1.77 Å, 3 Ti at 2.37 Å and 3 Ta at 2.43 Å"}, "lowest_mixture_of_other_formulas": [{"formula": "Ti2TaB6", "space_group": "P6/mmm", "share_of_atoms": 0.75, "formation_energy_eV_per_atom": -1.007, "structure_is_from": "Alexandria"}, {"formula": "Ta5B12", "space_group": "R-3m", "share_of_atoms": 0.177, "formation_energy_eV_per_atom": -0.711, "structure_is_from": "our own calculations"}, {"formula": "Ta3B4", "space_group": "Immm", "share_of_atoms": 0.073, "formation_energy_eV_per_atom": -0.827, "structure_is_from": "the Materials Project"}], "energy_above_that_mixture_meV_per_atom": 11}, "notes_on_the_results": {"notes": ["Another structure of this formula, one from Alexandria in space group Immm, lies 7 meV per atom below the crystal. That structure has a formation energy of −0.938 eV per atom and 8.8 Å³ per atom, and is listed with 6 atoms in its primitive cell. On its own mesh of k-points, that structure's gap is zero in r²SCAN.", "No lower state came from starting with parallel or opposed spins."]}, "run_times": {"relaxation_and_ground_state": ["The learned potential PET-MAD, first guess at the structure, which DFT may not use (6 atoms): 12 s on 4 vCPUs (Intel Xeon).", "r²SCAN single point, 9 runs: from 3 s (6 atoms, 256 k-points, spin-polarised) to 22 s (12 atoms, 432 k-points, spin-polarised, light settings) on 4 vCPUs, summing to 79 s.", "r²SCAN relaxation, 2 runs (6 atoms, 5 steps): 14 s (864 k-points) and 21 s (2,048 k-points) on 4 vCPUs (Intel Xeon).", "r²SCAN single point with band energies (6 atoms, 1,014 k-points, bands at 300 k-points): 12 s on 4 vCPUs (AMD EPYC 7R43).", "r²SCAN single point with density of states (6 atoms, 500 k-points, 4,000-point k-mesh for the density of states): 5 s on 4 vCPUs (AMD EPYC 9R45).", "r²SCAN+SOC single point with density of states (6 atoms, 500 k-points, 4,000-point k-mesh for the density of states): 24 s on 4 vCPUs (Intel Xeon Platinum 8259CL).", "Together these used 11 vCPU-minutes."]}}